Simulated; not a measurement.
{"formula": "NbFePd14", "space_group": "P4/mmm", "property": "orbital make-up of the electronic states", "method": {"name": "r²SCAN, with Löwdin's projections of the states", "program": "our DFT code", "known_error": "In our tests on 61 crystals, our DFT code and VASP agreed within 0.05 eV on a centre and 1 point on a share nine times in ten, but another choice of orbitals often changes a share by 10 to 60% of itself, and typically moves a centre by 0.1 eV, or by 0.3 for an early metal's d and 0.7 for a metal's p."}, "notes": ["Our DFT code projects the states on free atoms' orbitals, made orthogonal by Löwdin's method, and our own script averages over energy, so counts and shares are approximate.", "A shell's centre is the mean energy of the middle 80% of its filled states, over all its element's atoms, and its marks are the means around their 10% and 90% points. Its count includes its share of the bonds, so a formally empty shell has one too.", "Energies are from the Fermi level, and states are counted down to −12 eV, or −17 for Nb 4d. A shell may have gaps between its marks, so its centre is a mean and needn't be a level. Weight in a distant band can pull a mark far out, and the centre too.", "Densities of states are of both spins, and are converged to about 5%, except beside narrow peaks and in dips. Those at the Fermi level are averaged over about 0.1 eV, so beside a steep edge they take in its tail.", "The rest of the states lies in shells that aren't named, such as most elements' outer s, or in no orbital, as between the atoms. Most metals' empty p shells aren't projected on, so their neighbours' counts and shares take in part of that weight.", "The remaining notes are on the crystal's structure and ground state.", "r²SCAN puts the magnetic metals Cr, Fe and Co too low in energy beside many of their compounds, so one that has been made can seem unstable, most of all where that element is among its competing phases.", "r²SCAN can give a metal moments that are too large, or that the real one lacks, and can choose the wrong order."], "values": {"filled_shells": {"Nb 4d": {"electrons_per_atom": 3.8, "centre_eV": -3.41, "lower_mark_eV": -5.3, "upper_mark_eV": -0.9}, "Fe 3d": {"electrons_per_atom": 6.3, "centre_eV": -4.09, "lower_mark_eV": -5.5, "upper_mark_eV": -1.3}, "Pd 4d": {"electrons_per_atom": 9.3, "centre_eV": -2.75, "lower_mark_eV": -4.8, "upper_mark_eV": -0.7}}, "states_at_the_fermi_level_per_eV_per_atom": 0.86, "mean_states_per_eV_per_atom_in_ranges_from_the_fermi_level": {"−1.5 to 0 eV": 1.45, "−0.3 to 0 eV": 1.05, "0 to 0.3 eV": 0.71, "0 to 1.5 eV": 0.62}, "shares_at_the_fermi_level_percent": {"Pd 4d": 75, "Nb 4d": 5, "Fe 3d": 5, "the rest": 14}, "states_at_the_fermi_level_per_eV_per_atom_of_its_element": {"Nb 4d": 0.75, "Fe 3d": 0.68, "Pd 4d": 0.74}}, "structure": {"cell": {"a": 5.548, "c": 7.75}, "sites": [["Nb", "1a", 0, 0, 0], ["Fe", "1c", 0.5, 0.5, 0], ["Pd", "1b", 0, 0, 0.5], ["Pd", "1d", 0.5, 0.5, 0.5], ["Pd", "2e", 0, 0.5, 0.5], ["Pd", "2f", 0, 0.5, 0], ["Pd", "8r", 0.2503, 0.2503, 0.2422]], "relaxed_in": "r²SCAN", "starting_structure": "a calculated one from the Alexandria database"}, "ground_state": {"method": "r²SCAN", "program": "our DFT code", "energy_above_hull_meV_per_atom": 37, "magnetic_order": "ferromagnetic"}, "notes_on_the_results": {"notes": ["Within 1.5 eV of the Fermi level the density of states, per eV and atom and averaged over about 0.1 eV, is highest (1.83) at the lower end of that range. Within 1.5 eV of the Fermi level it is lowest (0.45) at +0.40 eV."]}, "run_times": {"this_property": ["Our DFT code, r²SCAN single point with density of states (16 atoms, 245 k-points, 1,296-point k-mesh for the density of states, spin-polarised): 89 s on 16 vCPUs (Intel Xeon)."]}}